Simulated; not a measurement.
{"formula": "Ba4InIrO8", "space_group": "Cmmm", "property": "dielectric response", "method": {"name": "r²SCAN finite displacements for the vibrations and the Born charges, by forces and Berry phases, and HSE06 perturbation theory for the electronic permittivity, at 0 K, in its magnetic order and averaged over that order's domains", "program": "dft", "known_error": "In our tests of this method on magnetic insulators in which HSE06 gave a value, most of them with a U, the electronic permittivity was typically 5% from the measured one (12 crystals, whose mean errors reached 10%), and the static one typically 7% (15, many measured at room temperature, whose mean errors reached 21%), but no tested crystal had a moment on a 4d or 5d metal."}, "notes": ["Perturbation theory here doesn't take r²SCAN with spin, so the electronic permittivity is HSE06's, on the same structure.", "The indices and the reflectance, at normal incidence, hold well below the gap and above the vibrations, and the polarisability is by Clausius and Mossotti's relation. A single permittivity is a mean over directions, and the single index and the reflectance follow from the mean electronic permittivity. The principal indices are listed lowest first, and the birefringence is their spread.", "Tensors have x along a and y in the plane of a and b, and a Born tensor is that of the atom at its site's listed position, with a row for each direction of the field. An element's sites are numbered in the structure's order.", "The listed frequencies are harmonic, at Γ and transverse, with each degenerate set given once. Stability away from Γ wasn't calculated.", "The values leave out spin–orbit coupling.", "The remaining notes are on the crystal's structure and ground state.", "The magnetic orders were compared without spin–orbit coupling, which is strong on Ir, and can change which is lowest.", "r²SCAN can choose the wrong magnetic order, or give one to a crystal that really has none."], "caution": "Some of these results are doubtful; see the notes after them.", "values": {"static_permittivity": 20.3, "electronic_permittivity": 4.42, "ionic_permittivity": 15.9, "refractive_index": 2.1, "principal_refractive_indices": [2.09, 2.108, 2.111], "birefringence": 0.02, "reflectance_below_the_gap": 0.126, "electronic_polarisability_Å3_per_formula_unit": 29.2, "static_permittivity_tensor": [[23.5, 0, 0], [0, 13.4, 0], [0, 0, 24.0]], "electronic_permittivity_tensor": [[4.44, 0, 0], [0, 4.45, 0], [0, 0, 4.37]], "born_charges_e": [{"site": "Ba1", "mean": 2.68, "tensor": [[2.3, 0, 0], [0, 2.97, 0], [0, 0, 2.77]]}, {"site": "Ba2", "mean": 2.77, "tensor": [[2.9, 0, 0], [0, 3.03, 0], [0, 0, 2.37]]}, {"site": "In", "mean": 3.97, "tensor": [[4.49, 0, 0], [0, 2.82, 0], [0, 0, 4.6]]}, {"site": "Ir", "mean": 4.87, "tensor": [[4.89, 0, 0], [0, 5.19, 0], [0, 0, 4.52]]}, {"site": "O1", "mean": -2.56, "tensor": [[-2.39, 0, 0], [0, -2.91, 0], [0, 0, -2.38]]}, {"site": "O2", "mean": -2.42, "tensor": [[-1.67, 0, 0], [0, -3.88, 0], [0, 0, -1.7]]}, {"site": "O3", "mean": -2.45, "tensor": [[-2.92, 0, -1.18], [0, -1.61, 0], [-1.21, 0, -2.81]]}], "infrared_active_frequencies_cm-1": [88, 95, 102, 113, 116, 136, 170, 180, 184, 203, 206, 281, 284, 328, 332, 350, 492, 509, 575, 581], "permittivity_that_each_adds": [0.36, 2.26, 0.0, 3.07, 1.59, 1.44, 0.49, 0.11, 0.37, 1.73, 1.56, 0.15, 0.03, 0.24, 0.31, 0.71, 0.51, 0.19, 0.38, 0.36], "other_optical_frequencies_cm-1": [71, 85, 90, 90, 127, 128, 149, 154, 169, 209, 215, 275, 300, 313, 327, 458, 562, 619, 715], "highest_polar_longitudinal_frequency_cm-1": 671}, "structure": {"cell": {"a": 5.904, "b": 13.144, "c": 5.906}, "sites": [["Ba", "4i", 0, 0.3572, 0], ["Ba", "4j", 0, 0.1421, 0.5], ["In", "2a", 0, 0, 0], ["Ir", "2c", 0.5, 0, 0.5], ["O", "4i", 0, 0.1606, 0], ["O", "4j", 0, 0.3515, 0.5], ["O", "8o", 0.2582, 0, 0.2645]], "relaxed_in": "r²SCAN", "starting_structure": "a guess, made by putting other elements into another crystal's structure, and relaxing or resizing it with learned potentials"}, "ground_state": {"method": "r²SCAN", "program": "dft", "energy_above_hull_meV_per_atom": 0, "magnetic_order": "antiferromagnetic"}, "notes_on_the_results": {"notes": ["Of the 15.9 that the ions add to the mean permittivity, 3.07 comes from the vibration at 113 cm⁻¹ (kinetic energy 43% Ba, 22% O, 19% Ir and 16% In), 2.26 from that at 95 cm⁻¹ (78% Ba and 15% O) and 1.73 from that at 203 cm⁻¹ (61% In and 30% O). The lowest vibration that adds 0.1 or more is at 88 cm⁻¹ (92% Ba), and adds 0.36. The polar vibrations' mean frequency, weighted by what each adds and taken over inverse squares, is 136 cm⁻¹.", "The lowest optical vibration's kinetic energy is 69% Ba and 31% O, and the highest one's 100% O.", "Where the gap without exact exchange is narrow or closed, as it is here, HSE06's electronic permittivity can be far off.", "The structure's symmetry forbids piezoelectricity.", "For comparison, the crystal was relaxed again and calculated wholly in PBEsol, with a U of 2.5 eV on Ir. Its volume there is 2.1% smaller. Its gap on the k-mesh is then 0.49 eV. That gives a mean electronic permittivity of 5.56 and a static one of 24.0, with the lowest vibration at 54 cm⁻¹. That relaxation, and any run in PBEsol with phonons or Berry phases, count in this record's times, but not in its values.", "The remaining notes are on the crystal's structure and ground state.", "Without a U, the gap in r²SCAN of a compound with moments on an open d shell can be several times too narrow.", "By the formula's charges, its Ir has four 5d electrons, and in an octahedron spin–orbit coupling usually leaves such an ion with no moment (J = 0). So the real crystal may well have no moments on Ir, and no order of them. In our tests K₂OsBr₆ and Ba₂YIrO₆ kept their moments even with the coupling, though both are really non-magnetic (Warzanowski et al., doi:10.1103/PhysRevB.108.125120, 2023; and Hammerath et al., arXiv:1707.06027, 2017)."]}, "run_times": {"this_property": ["r²SCAN finite-difference Γ-point phonons with their ground state (28 atoms, 80 k-points, spin-polarised): 20 min on 16 vCPUs (AMD EPYC).", "r²SCAN single point with Berry-phase polarisation, 27 runs (28 atoms, 5×5×5 k-mesh, spin-polarised): 30 s to 2.3 min each on 16 vCPUs, summing to 42 min.", "HSE06 single point (28 atoms, 18 k-points, spin-polarised): 59 s on 16 vCPUs (AMD EPYC).", "HSE06 DFPT permittivity and Born charges with their ground state (28 atoms, 18 k-points, further k-points of its own for the field's response, spin-polarised): 12 min on 32 vCPUs (AMD EPYC).", "PBEsol+U single point, 6 runs (28 atoms, 18 k-points, spin-polarised): 16 to 23 s each on 4 vCPUs (AMD EPYC), summing to 2.0 min.", "PBEsol+U single point, 2 runs (28 atoms, spin-polarised): 20 s (100 k-points) and 21 s (96 k-points) on 16 vCPUs (AMD EPYC).", "PBEsol+U search for the lowest filling of the orbitals (28 atoms, 9 k-points, spin-polarised, light settings): 80 s on 4 vCPUs (AMD EPYC).", "PBEsol+U relaxation (28 atoms, 45 k-points, spin-polarised, 6 steps): 23 s on 16 vCPUs (AMD EPYC).", "PBEsol+U single point with band energies, 2 runs (28 atoms, 100 k-points, spin-polarised): 31 s (bands at 46 k-points) and 52 s (bands at 106 k-points) on 16 vCPUs (AMD EPYC).", "PBEsol+U DFPT Γ-point phonons, permittivity and Born charges with their ground state (28 atoms, 100 k-points, further k-points of its own for the field's response, spin-polarised): 7.4 min on 16 vCPUs (AMD EPYC).", "Together these used 26 vCPU-hours."]}}